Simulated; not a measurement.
{"formula": "CaZn2P2", "space_group": "P-3m1", "property": "the gap and the moments in a hybrid functional", "method": {"name": "a hybrid functional, starting from the crystal as relaxed in r²SCAN", "program": "dft", "settings": {"hybrid": "r2SCANh"}, "run_in": "r²SCANh", "as_run": ["The DFT code calculated the crystal as relaxed in r²SCAN, with no atom moved, in r²SCANh, which has 10% exact exchange at every range, with the rest of exchange and correlation from r²SCAN."], "in_general": "Bands and any moments are made self-consistent in the hybrid from the ground state's magnetic order, with atoms held and without spin–orbit coupling. The less a crystal screens, the more exact exchange it needs. In our tests against 125 nonmagnetic solids' measured gaps, HSE06 was mostly nearer where PBE0 gave under 5 eV, which averaged 0.5 too wide. PBE0 was nearer above. Beyond 6.5 eV both fell short. The DFT code gives the levels and the moments, and our own scripts find the band edges among them."}, "notes": ["The DFT code calculated the crystal as relaxed in r²SCAN, with no atom moved, in r²SCANh, which has 10% exact exchange at every range, with the rest of exchange and correlation from r²SCAN."], "values": {"band_gap_by_r²SCANh_in_eV": 1.6}, "structure": {"cell": {"a": 4.013, "c": 6.812}, "sites": [["Ca", "1a", 0, 0, 0], ["Zn", "2d", "1/3", "2/3", 0.3668], ["P", "2d", "1/3", "2/3", 0.7367]], "relaxed_in": "r²SCAN", "starting_structure": "a measured one from the Crystallography Open Database"}, "notes_on_the_results": {"notes": ["Band gap (r²SCANh): 1.60 eV, indirect, from Γ to M. The least direct gap is 1.97 eV, at Γ. r²SCAN's own gap is 1.12 eV, and its least direct gap is 1.43 eV."]}, "run_times": {"this_calculation": ["r²SCANh single point with band energies (5 atoms, 196 k-points, bands at 3 k-points): 10 s on 16 vCPUs (AMD EPYC)."]}}